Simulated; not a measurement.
{"fragment": "OH", "formula": "HO", "covered_by": "Si*, 18 in the cell, or 15.4 a nm²", "face": "CoSi(100)", "about": "Part of a network of reactions for the thermal atomic layer deposition of CoSi on itself. The slab was cut from the crystal at rev-vdW-DF2's lattice (a = 4.419 Å), and is 7.5 Å thick, with its lowest 50% of atoms held and Co and Si outermost. In rev-vdW-DF2 it had the lowest surface energy, by only 1 to 3%, of 29 endings of 6 low-index faces that aren't polar, each in its smallest cell, at chemical potentials midway between those of the film's equilibria with its two neighbouring solids. In rev-vdW-DF2's tests of this slab with Cl, CO and an adatom, a finer k-mesh than the energies' moved an energy of adsorption by up to 0.008 eV (0.5%), a wider cell (where the site was the same) by 0.005 eV (0.3%), and more held layers by 0.01 eV (0.7%), where the percentages are of those energies' mean size. The clean slab has no moment in rev-vdW-DF2, but r²SCAN+rVV10 has a magnetic state that is 20 meV an atom lower, which isn't used.", "method": "Plane-wave PAW DFT in our DFT code. rev-vdW-DF2 made the structures and vibrations, from starts that learned potentials proposed, and r²SCAN+rVV10, optB88-vdW and RPBE are single points on those structures. optB88-vdW is close kin to rev-vdW-DF2, so their agreement shows little. RPBE has no dispersion, so it binds large fragments too weakly, to the slab and to each other. A star marks what is adsorbed. Energies are electronic, with no zero-point energy unless they say so. PET-MAD ran with D3 dispersion. The slab is Co48Si48, with its lowest 48 atoms held, in a cell of 1.17 nm² by 25 Å, with a dipole correction. Its k-mesh is 2×2 shifted for structures and 3×3 for energies, which are extrapolated from a Gaussian smearing of 0.2 eV. Each energy had a search for lower electronic states. rev-vdW-DF2's also tested for a magnet, and the other methods have spin only where it found one. In a bond or a structure the slab's atoms are marked (s) and the layer's (l), and z is from the slab's highest atom under the layer alone. Atoms count as bonded within 1.22 times the sum of their covalent radii plus 0.1 Å, and hollows of different stacking aren't told apart. Wavenumbers are with the slab held still, so by the reduced mass the stretch of a bond to one of its atoms is too low, by up to about half where that atom is much the lighter. The layer is held still too, so the stretch of a heavy atom's bond to one of its light atoms can be several times too low. The layer serves as the surface. Its atoms stay near their places in the lowest arrangement found in which all touch the slab, and none of the slab's moves by over about 1.8 Å. Each energy is taken against that layer alone. Whatever the equation names is added to the whole layer. Whether such a layer would form, or last at a process's temperature, isn't tested here.", "the_layer_alone_in_rev-vdW-DF2": {"copies_by_their_bonds": {"Si to 1 Co and 1 Si": 10, "Si to 1 Co and 2 Si": 2, "Si to 2 Co and 2 Si": 2, "Si to 2 Co and 3 Si": 2, "Si to 2 Co and 1 Si": 1, "Si to 1 Co": 1}, "contacts_of_bonding_length_between_copies": {"Si–Si": 27}}, "known_errors": ["Against 9 binding energies of H, O and small molecules on Ru, Rh and Ir, derived from measurements, the mean absolute error was 0.33 eV (29% of the mean size) in rev-vdW-DF2, 0.49 (43%) in r²SCAN+rVV10, 0.33 (29%) in optB88-vdW and 0.29 (25%) in RPBE. In rev-vdW-DF2, all of them were too strong. RPBE's error is mostly that of NH₃ and two alkanes, which it binds too weakly or not at all. In rev-vdW-DF2, 7 differences between them of over 0.2 eV (0.61 on average) were 25% off, and 100% had the right sign. So rev-vdW-DF2 missed our pass mark (0.2 eV and 25%, with differences under 50% off and 85% right in sign). Trends between faces are barely tested. No measured case had a halogen, a precursor or a large ligand, or was on Mo or a compound.", "That check is of clean faces. Among spectators only two values were checked, water's binding among O on Ru and CO's barrier to burning among O on Rh (with 0.44 of a layer, against the measured 0.5), and the mean absolute error was 0.18 eV (20% of the mean size) in rev-vdW-DF2, 0.33 (37%) in r²SCAN+rVV10, 0.18 (21%) in optB88-vdW and 0.27 (30%) in RPBE. These are too few for a pass.", "A lower arrangement may exist. A fragment that is no step's reactant has seldom had such a start.", "Of 161 random states and tops on covered faces, a search twice as long from another seed found one lower by over 0.1 eV for 29 (18%), by 1.12 eV at most, and only a higher one for 25. It found one for 1 of the 2 that had none.", "In 14 random cases with no spin in the narrower cells, VASP's r²SCAN+rVV10 gave the saddles' heights over their two ends within 0.008 eV of this program's on average (1.0% of their mean size), and 0.04 eV at worst."], "search": "The learned potential PET-MAD relaxed 32 starts, and then 16 changes to the lowest. Another learned potential relaxed the lowest again, with more starts. DFT relaxed 5 of the proposed structures.", "reaction": "H2O(g) → OH* + 0.5 H2(g)", "its_energy_eV": {"covered": {"rev-vdW-DF2": -1.25, "r²SCAN+rVV10": -1.27, "optB88-vdW": -1.35, "RPBE": -0.99, "range": "0.36 eV, 30% of their mean size (0.10 eV without RPBE)", "signs": "agree"}, "clean": {"rev-vdW-DF2": -0.85, "r²SCAN+rVV10": -0.99, "optB88-vdW": -0.9, "RPBE": -0.54}}, "rise_from_the_clean_face_eV": {"rev-vdW-DF2": -0.4, "r²SCAN+rVV10": -0.29, "optB88-vdW": -0.44, "RPBE": -0.45, "range": "0.16 eV, 41% of their mean size (0.15 eV without RPBE)", "signs": "agree"}, "in_rev-vdW-DF2": {"bonded": "O to 1 Si", "bonded_on_the_clean_face": "O to 1 Co and 1 Si", "bonds_to_the_slab_Å": {"O1–Si(l)": [1.66]}, "own_bonds_Å": {"O1–H2": 0.97}, "bader_charge_e": -0.81, "bader_charges_e": {"O1": -1.38, "H2": 0.57}, "work_function_eV": {"the_layer_alone": 4.58, "with_it": 4.44}, "structure_Å": "O1 0.00 0.00 4.53; H2 -0.38 0.80 4.94; Si(l) -0.34 -0.27 2.93"}, "notes_on_the_results": {"doubts": ["OH* moves an atom of the slab or the layer by 1.15 Å, so it doesn't simply lie on the face as that was cut.", "OH* on the clean face has a moment, but r²SCAN+rVV10 would make the whole slab a magnet. So that method ran without spin, and its energy includes rev-vdW-DF2's change with spin, of -0.00 eV."]}, "run_times": ["a search for a fragment's layers with the learned potential PET-MAD (120 atoms): 4,148 s on 16 vCPUs (AMD EPYC).", "anneals by molecular dynamics, and relaxations with a learned potential, and not DFT (114 atoms): 152 s on one shared H100.", "relaxations with a learned potential, and not DFT, 2 runs (114 to 116 atoms): 2 to 7 s each on one shared H100.", "rev-vdW-DF2 relaxation of a slab in our DFT code, 10 runs (114 to 116 atoms): 94 to 307 s each on 16 vCPUs (AMD EPYC, Intel Xeon).", "rev-vdW-DF2 single point on a slab in our DFT code, with a search for lower electronic states, 4 runs (114 to 116 atoms): 40 to 974 s each on 16 vCPUs (AMD EPYC, Intel Xeon).", "a search for a fragment's poses with the learned potential PET-MAD (116 atoms): 265 s on 16 vCPUs (Intel Xeon).", "r²SCAN+rVV10 single point on a slab in our DFT code, with a search for lower electronic states, 2 runs (114 to 116 atoms): 251 to 255 s each on 16 vCPUs (AMD EPYC, Intel Xeon).", "optB88-vdW single point on a slab in our DFT code, with a search for lower electronic states, 2 runs (114 to 116 atoms): 138 to 145 s each on 16 vCPUs (Intel Xeon).", "RPBE single point on a slab in our DFT code, with a search for lower electronic states, 2 runs (114 to 116 atoms): 99 to 122 s each on 16 vCPUs (Intel Xeon).", "rev-vdW-DF2 force constants of an adsorbate by finite differences in our DFT code (116 atoms): 301 s on 16 vCPUs (AMD EPYC)."]}